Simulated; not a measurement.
{"step": "N• + H₂ → N–H + H", "site": "a dangling bond on N, backed by two Si", "place": "3.3 Å into the amorphous Si₃N₄ from interface 1, Si(001) under Si₃N₄", "stack": "Si₃N₄ on Si(001)", "series": ["the step X• + H₂ → X–H + H (X is the site's own atom), at the dangling bonds in a stack of Si₃N₄ on Si(001)"], "model": "The clean cell has 253 atoms and is 11.5 × 11.5 Å in the plane. It repeats 19 Å of Si and 10 Å of amorphous Si₃N₄, with no vacuum. In the plane the Si has r²SCAN's lattice constant (a = 5.444 Å). The film is one small network of about 2.9 g/cm³, which stands in for the glass. 12% of its atoms are H, which its band edges and permittivity leave out. The channel's atoms with one, two and three bonds to N number 1, 6 and 2 at interface 1, and 2, 5 and 3 at interface 2. The cell has one twofold N atom and one fourfold N atom. The cell is one of 48 networks that were annealed by switching bonds under a model of springs, with 18 H atoms on chosen sorts of site. The learned potential PET-MAD relaxed the lowest, and r²SCAN chose among eight for a low energy, a clean gap, a small field in the channel and a usual density. The cell was aged until 47 anneals and pushes with PET-MAD proposed nothing that r²SCAN put 0.01 eV lower. r²SCAN then relaxed its atoms and its period. A real interface has many local structures, and this is only one.", "method": "Plane-wave PAW DFT in our DFT code, with waves that fade out about a cutoff of 510 eV and end at 561, the one k-point (¼, ¼, ¼) and 0.01 eV of Gaussian smearing. A model of springs sketched routes for this step, with its possible partners and the sides from which they meet. PET-MAD and another learned potential followed those, and proposed 3 routes. The meta-GGA r²SCAN took a single point at each one's top, and relaxed the ends of each, with all atoms free in a fixed lattice. It ran a climbing-image nudged elastic band of five inner images on 1 of them. The screened hybrid HSE06 then relaxed that route's ends and band again. The values in the double range-separated hybrid HISS and the long-range corrected hybrid LC-ωPBE are single points on HSE06's structures. The values in r²SCAN+rVV10 and the GGA RPBE are single points on r²SCAN's structures. The periodic images of each stage's fitted dipole are removed by this study's own model of layered dielectrics. Every functional's start, top and end were solved with a search for lower electronic states. This is one step at one site of one model, and another mechanism can be lower. The energies have no vibrations, tunnelling or temperature.", "known_errors": "Against 10 measured activation energies of H₂'s reaction with dangling bonds and of the H's loss, with zero-point terms, HSE06 was 0.35 eV off on average (16% of their size). That missed our marks, but beat predicting no change between like cases. The others' mean misses were: HISS 0.36 eV (17%), r²SCAN 0.39 eV (18%). At the Si and Ge of a channel, its barriers counted from H₂ in the gas were on average 0.33 eV too low (21%), and its energies to free an H atom 0.48 eV too high (18%). Some of the measured barriers count from H₂ dissolved in the oxide, which could move that first error by 0.1 eV (6%) either way. Those are all in Si, SiGe, SiC or SiO₂, and no other material's, passivant's or step's energy was checked. In 162 cases drawn at random, a wider search from another seed found a top over 0.1 eV lower in r²SCAN for 11, by up to 1.05 eV (65% of its barrier). In 124 cases, VASP's r²SCAN barrier on the same structures differed by 0.01 eV on average (0.9%). A site alone was relaxed once from the clean stack's structure, with no search for lower forms. ", "notes": ["In HSE06 the step between the relaxed ends differs from its name, as N141–Si165 also breaks and Si165–N207 also forms.", "In HSE06 and r²SCAN the program warned that an end may lie above its minimum, which would make the barrier from it too low.", "In HSE06 the path passes a well of at least 1.27 eV, so it is more than one step, and only one of its tops was climbed.", "In HSE06 the path dips at least 1.27 eV under its end on that side of the top, so the barrier from that dip is higher.", "In r²SCAN the path from the end has to climb at least 1.33 eV out of a well past the top, which is more than its barrier. So no rate is given that way.", "In r²SCAN the path passes a well of at least 1.33 eV, so it is more than one step, and only one of its tops was climbed.", "In r²SCAN the path dips at least 1.33 eV under its start on that side of the top, so the barrier from that dip is higher.", "The two paths differ in whether N141–Si165 and Si165–N207 change, so some of the functionals' spread may come from that.", "HSE06's start relaxed to another structure than r²SCAN's, with an atom over 0.7 Å away, so their reaction energies and the barriers from there can't be compared.", "In HSE06, HISS, r²SCAN, r²SCAN+rVV10 and RPBE the start has a hole in the stack's own bands, or on atoms further from the site. Its energy then may depend on this thin cell, so no barrier or reaction energy uses it.", "In LC-ωPBE the start has spin or a change of bonds elsewhere in the stack. Its energy then depends on this thin cell, so no barrier or reaction energy uses it."], "conventions": "The reaction energy is the end's less the start's. Each is this route's own local minimum, with the reactants or the products side by side, and their lowest form can lie well under it. Atoms keep their numbers in the clean stack, but for added ones and the site's own H, which follow those, and z runs across the layers. Each near atom is given in one periodic image, so a bond may cross the cell's edge. An IAO charge is an atom's charge in our DFT code's intrinsic atomic orbitals.", "bonds_in_HSE06": {"broken": ["N141–Si165", "H254–H255"], "formed": ["N141–H254", "Si165–N207"]}, "reverse_barrier_eV": {"HSE06": 0.43, "HISS": 0.54, "LC-ωPBE": 0.59, "r²SCAN": 0.33, "r²SCAN+rVV10": 0.34, "RPBE": 0.19}, "eV over the neutral dangling bond alone and H₂ in the gas": {"top": {"HSE06": 0.54, "HISS": 0.62, "LC-ωPBE": 0.63}, "end": {"HSE06": 0.11, "HISS": 0.08, "LC-ωPBE": 0.04}}, "eV over the neutral passivated site alone and a free H atom": {"top": {"HSE06": 0.53, "HISS": 0.66, "LC-ωPBE": 0.74, "r²SCAN": 0.21, "r²SCAN+rVV10": 0.13, "RPBE": 0.37}, "end": {"HSE06": 0.1, "HISS": 0.13, "LC-ωPBE": 0.15, "r²SCAN": -0.12, "r²SCAN+rVV10": -0.21, "RPBE": 0.18}}, "reaction_energy_between_the_separated_parts_eV": {"HSE06": 0.02, "HISS": -0.04, "LC-ωPBE": -0.11}, "agreement_of_the_functionals": "The hybrids' path and the others' join different structures, so their values can't be compared.", "paths": {"HSE06": {"distance_along_it_angstrom": [0.0, 0.99, 2.03, 2.89, 3.62, 4.41, 5.35], "uncorrected_energy_eV": [0.0, 0.22, 1.31, 1.66, 1.24, -0.03, 1.23], "lengths_angstrom": {"N141–Si165": [1.74, 1.75, 2.31, 2.91, 2.97, 2.98, 2.96], "N141–H254": [2.28, 2.26, 2.2, 1.39, 1.03, 1.02, 1.03], "Si165–N207": [3.42, 3.09, 2.05, 1.81, 1.81, 1.81, 1.81], "H254–H255": [0.74, 0.74, 0.74, 0.87, 1.7, 2.38, 1.72]}}, "r²SCAN": {"distance_along_it_angstrom": [0.0, 1.4, 2.63, 3.63, 5.0, 6.18, 6.85], "uncorrected_energy_eV": [0.0, -1.25, -1.33, -1.3, -0.76, 0.5, 0.17], "lengths_angstrom": {"N141–H254": [2.12, 2.25, 2.88, 2.19, 2.23, 1.36, 1.04], "H254–H255": [0.75, 0.74, 0.74, 0.74, 0.74, 0.9, 1.67]}}}, "hydrogen's_vibrations_in_r²SCAN": {"moving_atoms_with_all_others_held": ["H254", "H255"], "harmonic_modes_per_cm": {"start": [307, 408, 492, 601, 647, 4273], "top": ["1021i", 321, 347, 985, 1174, 1736], "end": [286, 409, 634, 664, 1191, 3011], "H₂ in the gas": [4437]}, "zero_point_energy_to_add_eV": {"barrier": {"H": -0.134, "D": -0.095}, "top_over_H₂_in_the_gas": {"H": 0.01, "D": 0.01}, "reverse_barrier": {"H": -0.101, "D": -0.072}, "reaction_energy": {"H": -0.033, "D": -0.023}}}, "electrons_in_HSE06": {"gap of Si, eV": 1.13, "start": {"iao_charges": {"H254": -0.02, "H255": 0.0, "N141": -1.12}, "hirshfeld_spins": {"Si16": 0.07, "N247": 0.05, "Si17": 0.04, "Si9": 0.04}}, "top": {"iao_charges": {"H254": 0.08, "H255": 0.03, "N141": -0.9}, "hirshfeld_spins": {"N141": 0.45, "H255": 0.24, "H254": 0.07}, "localised orbitals over the valence edge of Si": [{"eV": 0.61, "spin": "down", "filling": 0.0, "largest_shares": {"N141": 0.39, "H255": 0.26, "H254": 0.09}}]}, "end": {"iao_charges": {"H254": 0.28, "H255": -0.07, "N141": -1.03}, "hirshfeld_spins": {"H255": 0.54, "N151": 0.15}}}, "ends_in_HSE06": {"start": [{"atom": "H254", "bonds_angstrom": {"H255": 0.744}}, {"atom": "H255", "bonds_angstrom": {"H254": 0.744}}, {"atom": "N141", "bonds_angstrom": {"Si165": 1.737, "Si190": 1.738, "Si171": 1.768}, "bond_angles_degrees": [91.6, 117.9, 133.1]}], "end": [{"atom": "H254", "bonds_angstrom": {"N141": 1.03}}, {"atom": "H255", "bonds_angstrom": {}}, {"atom": "N141", "bonds_angstrom": {"H254": 1.03, "Si171": 1.743, "Si190": 1.761}, "bond_angles_degrees": [102.6, 108.2, 130.2]}]}, "near_atoms_in_HSE06_angstrom": {"start": {"H255": [0.19, -0.46, -0.25], "H254": [-0.16, -0.63, 0.38], "N141": [-0.3, 0.12, 2.53], "N151": [1.9, -0.15, -1.66], "N225": [-2.21, -0.04, -1.53], "H152": [2.62, -0.18, -0.93], "H150": [1.89, -1.5, 1.21], "Si190": [1.43, 0.3, 2.57], "N242": [1.64, 1.82, 1.72], "N229": [-2.65, 1.27, 0.99], "N228": [-2.69, -1.56, 0.82], "Si171": [-1.63, 1.28, 2.44], "N149": [2.37, -1.03, 1.98], "Si111": [1.63, -1.76, -2.3], "N127": [1.35, -2.88, -1.0], "N231": [-0.21, -3.1, 1.45], "Si183": [-0.13, -3.41, -0.32], "Si182": [-1.81, -2.62, 1.84], "N206": [-1.11, 2.9, 2.54], "N204": [-1.86, -2.14, 3.43], "N235": [-2.24, 0.6, 3.95], "N253": [1.86, 0.54, 4.29], "Si165": [-1.06, -0.73, 3.85], "N147": [0.13, -1.4, 4.89], "N207": [-3.06, -2.42, 6.03]}, "top, those over 0.1 Å from the start": {"H255": [0.0, 0.0, 0.0], "H254": [-0.17, 0.0, 0.85], "N141": [-0.29, 0.1, 2.23], "N151": [1.79, -0.15, -1.59], "H152": [2.51, -0.18, -0.86], "H150": [1.85, -1.59, 1.29], "Si182": [-1.7, -2.54, 1.78], "N235": [-2.2, 0.56, 4.05], "Si165": [-1.62, -1.02, 4.56], "N147": [0.01, -1.44, 4.94], "N207": [-2.88, -1.83, 5.57]}, "end, those over 0.1 Å from the start": {"H255": [0.25, -0.48, -0.42], "H254": [-0.28, -0.09, 1.17], "N141": [-0.29, 0.13, 2.18], "H150": [1.85, -1.59, 1.29], "Si182": [-1.71, -2.55, 1.78], "N235": [-2.2, 0.57, 4.05], "Si165": [-1.62, -1.01, 4.56], "N147": [0.01, -1.44, 4.95], "N207": [-2.89, -1.83, 5.57]}}, "run_times": ["r²SCAN relaxation in our DFT code (253 atoms): 48 s on 16 vCPUs (AMD EPYC).", "r²SCAN single point with a search for lower states in our DFT code (253 atoms): 81 s on 16 vCPUs (AMD EPYC).", "sketches of the reaction's routes from a model of springs: 3 s on 2 vCPUs (Intel Xeon).", "searches for saddles and their ends with a learned potential, and not DFT (254 atoms): 21 s on one shared H100.", "r²SCAN single point in our DFT code, 3 runs (254 atoms): 103 to 191 s each on 16 vCPUs (Intel Xeon, Intel Xeon Platinum 8259CL).", "r²SCAN relaxation of a reaction's end in our DFT code, 6 runs (254 atoms): 153 to 1,499 s each on 16 vCPUs (AMD EPYC 9755, AMD EPYC 9R45, Intel Xeon).", "search of the reaction's routes with the learned potential PET-MAD (254 atoms): 889 s on 16 vCPUs (Intel Xeon).", "r²SCAN elastic band in our DFT code (254 atoms): 4,684 s on 16 vCPUs (Intel Xeon).", "r²SCAN relaxation of a reaction's end in our DFT code, 3 runs (252 to 254 atoms): 14 to 18 s each on one H100.", "r²SCAN single point with a search for lower states in our DFT code, 4 runs (252 to 254 atoms): 14 to 22 s each on one H100.", "HSE06 relaxation in our DFT code (253 atoms): 280 s on 16 vCPUs (AMD EPYC).", "HSE06 single point with a search for lower states in our DFT code (253 atoms): 389 s on 32 vCPUs (AMD EPYC).", "HSE06 relaxation of a reaction's end in our DFT code, 3 runs (252 to 254 atoms): 27 to 51 s each on one H100.", "HSE06 elastic band in our DFT code (254 atoms): 477 s on one H100.", "HSE06 single point with a search for lower states in our DFT code, 4 runs (252 to 254 atoms): 36 to 40 s each on one H100.", "HISS single point with a search for lower states in our DFT code, 4 runs (252 to 254 atoms): 44 to 91 s each on one H100.", "HISS single point with a search for lower states in our DFT code (253 atoms): 376 s on 32 vCPUs (AMD EPYC).", "RPBE single point with a search for lower states in our DFT code, 4 runs (252 to 254 atoms): 11 to 18 s each on one H100.", "RPBE single point with a search for lower states in our DFT code (253 atoms): 102 s on 16 vCPUs (AMD EPYC).", "r²SCAN+rVV10 single point with a search for lower states in our DFT code, 4 runs (252 to 254 atoms): 11 to 14 s each on one H100.", "r²SCAN+rVV10 single point with a search for lower states in our DFT code (253 atoms): 123 s on 16 vCPUs (AMD EPYC).", "LC-ωPBE single point with a search for lower states in our DFT code, 4 runs (252 to 254 atoms): 67 to 109 s each on one H100.", "LC-ωPBE single point with a search for lower states in our DFT code (253 atoms): 68 s on one H200.", "r²SCAN displacements of hydrogen in our DFT code, 3 runs (254 atoms): 398 to 709 s each on 16 vCPUs (AMD EPYC, Intel Xeon)."]}